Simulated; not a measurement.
{"formula": "Sr2FeAlO5", "space_group": "Cmc2_1", "property": "relaxed structure and formation energy", "method": {"name": "r²SCAN+U (U = 2.5 eV on Fe)", "program": "dft", "known_error": "On oxides and halides with a U in our tests, it missed measured formation enthalpies by 0.03 eV per atom and volumes by 1% on average. Its competing phases and elements may have used any of our builds. Put on one zero, their energies agreed within 0.13 meV per atom in nine of ten, but about one magnetic run in fifty ended in another state."}, "notes": ["A learned potential took the relaxation's first steps, and DFT finished it. No distortion of lower symmetry was looked for, except any that an order of spins or orbitals brings, so the crystal may be unstable against one.", "The hull is built from a list of measured and predicted phases of these elements, in the same method. Most of those were relaxed by a learned potential and then loosely by DFT, which in a few left the potential's cell as it was.", "The energies of the metals with a U, and of O₂, F₂ and Cl₂, each have a shift that is fitted to measured formation enthalpies.", "A label such as Sr1 counts that element's sites, in the structure's order.", "The formation energy is relative to fcc Sr (ferromagnetic in r²SCAN, unlike the real metal; the moments lower that metal by about 8 meV per Sr atom), Fe's fitted energy, fcc Al and O₂'s fitted energy.", "Our list of phases has no other structure of this formula, so none was compared.", "Its gap is called direct or indirect in the zone of the magnetic cell, which is twice as large as the crystal's primitive cell and folds its bands.", "In our tests on oxides, the gap in r²SCAN with a U missed measured ones by 0.5 eV on average, and was about as often too wide as too narrow.", "r²SCAN+U can choose the wrong magnetic order, or give one to a crystal that really has none."], "structure": {"cell": {"a": 3.205, "b": 14.14, "c": 10.3}, "sites": [["Sr", "4a", 0, 0.1095, 0], ["Sr", "4a", 0, 0.1336, 0.3684], ["Fe", "4a", 0, 0.2176, 0.6547], ["Al", "4a", 0, 0.4416, 0.2344], ["O", "4a", 0, 0.0488, 0.6555], ["O", "4a", 0, 0.2893, 0.0326], ["O", "4a", 0, 0.3191, 0.2858], ["O", "4a", 0, 0.3487, 0.6774], ["O", "4a", 0, 0.4994, 0.3838]], "relaxed_in": "r²SCAN+U (U = 2.5 eV on Fe)", "before_relaxation": {"source": "a calculated one from the Alexandria database", "space_group": "Cmc2_1", "cell": {"a": 3.236, "b": 14.189, "c": 10.512}, "sites": [["Sr", "4a", 0, 0.1081, 0], ["Sr", "4a", 0, 0.135, 0.3626], ["Fe", "4a", 0, 0.2164, 0.6495], ["Al", "4a", 0, 0.4415, 0.2332], ["O", "4a", 0, 0.0491, 0.6545], ["O", "4a", 0, 0.2886, 0.0251], ["O", "4a", 0, 0.3175, 0.2781], ["O", "4a", 0, 0.3492, 0.6733], ["O", "4a", 0, 0.4989, 0.3813]]}}, "values": {"formation_energy_eV_per_atom": -2.795, "energy_above_hull_meV_per_atom": 90, "band_gap_eV": 2.66, "gap_is_direct": true, "least_direct_gap_eV": 2.66, "density_g_per_cm3": 4.81, "volume_Å3_per_atom": 12.96, "magnetic_order": "antiferromagnetic", "kind_of_order_is_decided_in_this_method": true, "net_moment_μB_per_formula_unit": 0.0, "dimensions_of_bonding": 3, "is_polar": true, "nearest_neighbours_Å": {"Al–O": 1.74, "Fe–O": 1.87, "Sr–O": 2.49}, "neighbours": {"Sr1": "8 O at 2.50 to 2.91 Å", "Sr2": "8 O (7 at 2.49 to 2.76 and 1 at 3.19 Å), 1 Fe at 3.18 Å and 2 Sr at 3.20 Å [1 more O at 3.39 Å]", "Fe": "6 O at 1.87 to 2.39 Å [FeO₆ octahedron, uneven bonds, angles 76 to 104°]", "Al": "4 O (1 at 1.74, 2 at 1.80 and 1 at 1.81 Å) [AlO₄, with angles of 101, 102, 111 and 126°]", "O1": "2 Al at 1.80 Å (126° apart), 1 Fe at 2.39 Å and 2 Sr at 2.75 and 3.19 Å", "O2": "2 Fe at 2.04 Å (104° apart) and 3 Sr (1 at 2.56 and 2 at 2.57 Å)", "O3": "1 Al at 1.81 Å, 2 Fe at 2.16 Å and 3 Sr (1 at 2.76 and 2 at 2.91 Å)", "O4": "1 Fe at 1.87 Å and 4 Sr (2 at 2.50 and 2 at 2.55 Å)", "O5": "1 Al at 1.74 Å and 4 Sr (2 at 2.49 and 2 at 2.52 Å)"}, "shortest_distances_of_other_pairs_Å": {"Fe–Al": 2.88, "Fe–Fe": 3.2, "Al–Al": 3.2, "Sr–Al": 3.25}, "lowest_mixture_of_other_formulas": [{"formula": "Sr3Al4O9", "space_group": "P-1", "share_of_atoms": 0.444, "formation_energy_eV_per_atom": -3.38, "structure_is_by_analogy": true}, {"formula": "Sr3Fe2O6", "space_group": "I4/mmm", "share_of_atoms": 0.306, "formation_energy_eV_per_atom": -2.55, "structure_is_from": "the Materials Project"}, {"formula": "Sr2Fe2O5", "space_group": "Ima2", "share_of_atoms": 0.25, "formation_energy_eV_per_atom": -2.415}], "energy_above_that_mixture_meV_per_atom": 90}, "notes_on_the_results": {"notes": ["Through its 8 O, Sr1 shares faces with 3 Sr, edges with 3 Sr, 3 Fe and 2 Al, and corners with 4 Sr, 3 Fe and 2 Al. Through its 8 O, Sr2 shares faces with 3 Sr and 1 Fe, edges with 3 Sr and 2 Fe, and corners with 4 Sr, 2 Fe and 5 Al. Through its 6 O, Fe shares a face with 1 Sr, edges with 5 Sr, 2 Fe and 2 Al, and corners with 5 Sr. Through its 4 O, Al shares edges with 2 Sr and 2 Fe, and corners with 7 Sr and 2 Al (Al–O–Al 126°).", "Occupations of the d shells' natural orbitals, out of 1 for each spin, with U = 2.5 eV on Fe: Fe, majority 1.00 × 3, 0.99 × 2 and minority 0.27, 0.25, 0.14, 0.13, 0.08."]}, "run_times": {"relaxation_and_ground_state": ["The learned potential PET-OMat, first guess at the structure, which DFT may not use (18 atoms): 10 s on 4 vCPUs (AMD EPYC).", "r²SCAN+U single point, 7 runs (18 atoms): from 13 s (81 k-points, light settings) to 36 s (81 k-points, spin-polarised) on 4 vCPUs (AMD EPYC), summing to 3.1 min.", "r²SCAN+U single point, 10 runs (spin-polarised): from 11 s (18 atoms, 81 k-points, light settings) to 42 s (36 atoms, 96 k-points) on 16 vCPUs (AMD EPYC), summing to 3.6 min.", "r²SCAN+U relaxation, 2 runs (spin-polarised): 25 s (18 atoms, 81 k-points, 7 steps) and 39 s (36 atoms, 24 k-points, 6 steps) on 16 vCPUs (AMD EPYC).", "r²SCAN+U single point with band energies, 2 runs (36 atoms, 96 k-points, spin-polarised): 78 s (bands at 17 k-points) and 1.9 min (bands at 78 k-points) on 16 vCPUs (AMD EPYC).", "Together these used 2.3 vCPU-hours."]}}